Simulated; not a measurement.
{"formula": "YAuOS", "space_group": "P222_1", "property": "Bader charges", "method": {"name": "r²SCAN, with Bader's analysis of the density", "program": "our DFT code", "known_error": "In our tests on over 100 crystals, our DFT code's and VASP's mean charges of an element differed by 0.01 e in the median, and by about 0.3 e at most, in perchlorates, where our DFT code's match a calculation with all the electrons."}, "notes": ["Sites are numbered by element in the order of the structure's list, and are given only where an element's atoms differ by 0.05 e or more.", "A Bader charge is not an oxidation state: in a salt it's usually smaller, and in an alloy it also counts how the atoms share the space.", "Our own script averages the atoms' charges, and gives any maximum of the density on a bond between two like atoms of a non-metal or metalloid to those atoms.", "The values leave out spin–orbit coupling.", "The remaining notes are on the crystal's structure and ground state.", "In our tests on compounds of Rh, Ir, Pd, Pt or Au with oxygen or a halogen, the gap in r²SCAN was typically 30 to 50% narrower than HSE06's, which may itself be too wide."], "values": {"mean_charges_e": {"Y": 2.17, "Au": 0.04, "O": -1.43, "S": -0.77}, "charges_of_unlike_sites_e": {"Au1": 0.16, "Au2": -0.09}, "mean_basin_volumes_Å3": {"Y": 13.5, "Au": 30.9, "O": 14.2, "S": 26.0}}, "structure": {"cell": {"a": 5.63, "b": 10.704, "c": 5.626}, "sites": [["Y", "2c", 0, 0.401, 0.25], ["Y", "2d", 0.5, 0.599, 0.25], ["Au", "2a", 0.6845, 0, 0], ["Au", "2c", 0, 0.7796, 0.25], ["O", "2b", 0.2518, 0.5, 0], ["O", "2b", 0.7519, 0.5, 0], ["S", "4e", 0.2941, 0.2134, 0.4627]], "relaxed_in": "r²SCAN", "starting_structure": "a calculated one from the Open Quantum Materials Database"}, "ground_state": {"method": "r²SCAN", "program": "our DFT code", "energy_above_hull_meV_per_atom": 84, "magnetic_order": "none"}, "notes_on_the_results": {"notes": ["The remaining notes are on the crystal's structure and ground state.", "The crystal's relaxation began in space group P2_1 with 16 atoms in the primitive cell, and ended within 0.03 Å of the higher symmetry of space group P222_1."]}, "run_times": {"this_property": ["Our DFT code, r²SCAN single point with Bader charges (16 atoms, 120 k-points): 16 s on 16 vCPUs (AMD EPYC)."]}}